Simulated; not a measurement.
{"film": "amorphous HfO₂", "guest": "Cs", "charge": "+1", "method": "Plane-wave PAW DFT in our DFT code, at Γ, in fixed periodic cells with one added atom of the guest. Many starts were proposed by a learned potential, and r²SCAN found every structure here, with a cutoff of 330 eV, coarse grids and a held total spin. Energies are single points at those structures, with a free spin and the program's search for lower electronic states, in r²SCAN, r²SCAN+rVV10 and PBEsol at 570 eV, and in HSE06 and DD-PBE0 at 510 eV. (The cutoffs are smooth, and the program's warnings quote their upper ends, 10% higher.) Another method may prefer another site, spin or path than r²SCAN's. DD-PBE0 is PBE0 with 1/ε∞ of exact exchange, here 0.23. A full shell with a wide gap was tested for a magnetic state only in r²SCAN. There is no spin–orbit coupling, and no thermal or zero-point term. A cell's highest filled and lowest empty Kohn–Sham levels are given where they lie at the guest, shifted for its images, which can put them outside the gap.", "cells": "The film is modelled by 6 periodic cells, with no surface, which were chosen from 12 for a low energy and a wide gap. First the learned potential PET-MAD-S 1.6 quenched them from the melt at a median rate of about 70 K/ps, with springs to keep hot anions from pairing. r²SCAN, in an earlier build of our DFT code, then aged each by keeping whichever of over 100 local disturbances lowered it, and r²SCAN+rVV10 relaxed it to zero stress. This record uses 4 of them.", "check_against_measurements": "This film and charge haven't been checked. In the method's main check, which it missed, singly charged ions' barriers in SiO₂ and As₂Se₃ were about a quarter too low. Six looser comparisons were from 56% too low to 31% too high, and four disputed or doubtful measurements were missed by factors of 2 to 9.", "known_errors": "Cells' barriers scatter by a median 21% of their mean. A missed chain leaves a barrier too high, and a missed site too low. Searched twice as hard from another seed, 11 barriers under 2.8 eV moved by a mean of 7% (37% at worst). Higher ones are usually too high: 11 moved by a mean of 12% (39% at worst), mostly downwards. The RPA, at r²SCAN's structures, differed from 113 full shells' barriers by a mean of 4%, and VASP's r²SCAN from 14 barriers by 1%. In cells four times as large, 9 barriers at charge +1 moved by a mean of 1.4%, and 3 other saddles weren't found again. Real films have rarer and deeper traps, and other defects, than a few small cells do.", "film_alone": {"atoms_in_a_cell": {"Hf": 36, "O": 72}, "density_g_per_cm3": 9.71, "r²SCAN_permittivity_at_Γ_as_a_median_of_three_cells": {"static": 19.0, "optical": 4.43}, "gap_at_Γ_eV": {"r²SCAN": 4.46, "r²SCAN+rVV10": 4.43, "PBEsol": 3.91, "HSE06": 5.57, "DD-PBE0": 6.14}}, "definitions": "A cell's barrier is the highest top on the lowest chain of hops found that takes the guest from its lowest site to a site at least 10 Å away, and counts from the lowest site. The search, in r²SCAN, pulled the guest from the low sites in many directions, ran elastic bands between some of them, converged the saddles that mattered, and relaxed to both sides of each. The other methods were run only at the first site and r²SCAN's one or two highest tops, so they can miss their own highest. It's that atom's own barrier, with no field and no other defect. The charge is the whole cell's, and the barrier has no correction for its images. The film's strain energy is that of its atoms as they stand, with the guest taken away, over the untouched film. Its lasting change compares the last site with the first, each emptied and relaxed. Two of the film's atoms count as bonded up to 0.33 Å over their covalent radii's sum, unless both are Si, Ge, B or P and they share two or more N, O or C neighbours. A bond is listed as broken or made only if their distance also changes by over 0.5 Å, and a metal's contacts with metals, Si or Ge aren't listed.", "this_charge's_mean_energy_over_the_stablest_at_mid-gap_eV": {"r²SCAN": 0.0, "HSE06": 0.0}, "mean_barrier_eV": {"r²SCAN": 6.72, "r²SCAN+rVV10": 6.72, "PBEsol": 5.99, "HSE06": 6.66, "DD-PBE0": 6.7}, "methods_spread_percent_of_r²SCAN's": 11, "methods_agree_on_the_cells'_order": true, "rates": {"about": "log₁₀ of the rate a second of such a move, from each method's mean barrier, with an assumed prefactor of 10¹³ a second, no field, and the film and the charge unchanged. An error of 0.2 eV is 1.5 powers of ten at 400 °C.", "100 °C": {"r²SCAN": -77.8, "r²SCAN+rVV10": -77.8, "PBEsol": -67.9, "HSE06": -77.0, "DD-PBE0": -77.5, "r²SCAN's_slowest_and_fastest_cells": [-83.2, -71.1]}, "400 °C": {"r²SCAN": -37.3, "r²SCAN+rVV10": -37.3, "PBEsol": -31.8, "HSE06": -36.9, "DD-PBE0": -37.2, "r²SCAN's_slowest_and_fastest_cells": [-40.3, -33.6]}}, "by_cell": {"cell 1": {"search": "6 paths that a learned potential proposed, 280 pulls and 10 bands met 130 sites and 45 converged saddles, in 16,105 force calls, of which the last 5,042 gained little or nothing.", "barrier_eV": {"r²SCAN": 6.23, "r²SCAN+rVV10": 6.25, "PBEsol": 5.68, "HSE06": 6.18, "DD-PBE0": 6.21}, "r²SCAN": {"lowest_site": {"film's_bonds_changed": {"broken": {"Hf–O": 4}, "made": {"Hf–O": 4}}, "neighbours_Å": "O 2.63, O 2.73, O 2.73, O 2.83, O 2.88, O 2.88, O 2.99, O 3.03, Hf 3.03, Hf 3.09, O 3.17, O 3.20, O 3.21, O 3.31", "guest's_Bader_charge_e": 0.78, "cell's_moment_μB": 0, "film's_strain_energy_eV": 1.44, "atoms_within_3.6_Å_of_the_guest_xyz": "O -1.14 -2.09 1.12; O 1.07 -0.83 -2.37; O 1.35 1.91 1.41; O 2.22 -0.96 1.46; O -2.71 0.89 -0.39; O 0.49 2.13 -1.88; O 0.95 -2.81 -0.39; O -0.78 2.92 0.29; Hf -1.58 2.13 -1.47; Hf 0.64 -1.97 2.29; O -1.72 1.18 2.39; O -1.31 -2.21 -1.92; O 3.16 0.19 -0.55; O -1.85 0.09 -2.75; Hf 2.68 -1.69 -1.37; Hf -3.05 -1.15 -1.37; Hf 1.23 3.33 -0.32"}, "highest_top": {"distance_from_the_lowest_site_Å": 7.5, "film's_bonds_changed_since_then": {"broken": {"Hf–O": 11}, "made": {"Hf–O": 10}}, "neighbours_Å": "O 2.48, O 2.60, O 2.61, O 2.64, O 2.66, Hf 2.76, O 2.85, Hf 2.89, O 2.94, Hf 2.96, O 3.12", "guest's_Bader_charge_e": 0.76, "cell's_moment_μB": 0, "film's_strain_energy_eV": 5.25, "atoms_within_3.6_Å_of_the_guest_xyz": "O -0.88 -2.07 1.05; O 2.51 -0.61 -0.20; O -1.88 1.10 1.45; O 0.21 -1.65 -2.05; O 0.86 1.31 -2.15; Hf -0.21 2.08 1.80; O 1.11 2.62 0.13; Hf -2.83 0.38 -0.45; O -2.29 -1.49 -1.07; Hf 1.89 -0.49 -2.23; O -1.81 0.71 -2.44; Hf 0.13 -3.12 -0.23; Hf 2.96 1.25 0.55; O 1.91 1.52 2.33; O -0.74 -0.39 3.45"}, "hops": [{"top_eV": 4.9, "neighbours_at_the_top_Å": "O 2.39, O 2.54, O 2.55, Hf 2.82, O 2.85, O 3.00, O 3.07, O 3.16", "next_site_eV": 2.87, "neighbours_there_Å": "O 2.48, O 2.54, O 2.55, O 2.67, O 2.94, Hf 3.04, O 3.05, O 3.07, O 3.12, O 3.36, O 3.50", "guest_moves_Å": 4.5, "film's_largest_move_Å": 1.5, "lesser_sites_passed": 1}, {"top_eV": 4.21, "neighbours_at_the_top_Å": "O 2.45, O 2.54, O 2.54, O 2.73, O 2.77, Hf 2.86, Hf 2.96, O 3.00, O 3.10, O 3.18, O 3.20, O 3.20", "next_site_eV": 2.81, "neighbours_there_Å": "O 2.54, O 2.59, O 2.60, O 2.65, O 2.65, O 2.77, O 3.10, O 3.16, O 3.24", "guest_moves_Å": 1.4, "film's_largest_move_Å": 1.5}, {"top_eV": 6.23, "neighbours_at_the_top_Å": "O 2.48, O 2.60, O 2.61, O 2.64, O 2.66, Hf 2.76, O 2.85, Hf 2.89, O 2.94, Hf 2.96, O 3.12", "next_site_eV": 3.15, "neighbours_there_Å": "O 2.46, O 2.64, O 2.71, O 2.75, O 2.81, Hf 2.87, O 2.90, Hf 2.97, O 3.05, O 3.25", "guest_moves_Å": 4.4, "film's_largest_move_Å": 1.8}, {"top_eV": 5.85, "top_is": "the highest point of a pull or a band, as no saddle converged", "neighbours_at_the_top_Å": "O 2.39, O 2.47, O 2.52, O 2.66, O 2.68, O 2.72, Hf 2.80, Hf 2.91, Hf 2.95, O 3.41, O 3.59", "next_site_eV": 3.18, "neighbours_there_Å": "O 2.52, O 2.63, O 2.64, O 2.72, Hf 2.92, O 2.97, O 3.02, O 3.07, O 3.31", "guest_moves_Å": 1.5, "film's_largest_move_Å": 3.1}, {"top_eV": 4.41, "neighbours_at_the_top_Å": "O 2.51, O 2.61, O 2.64, O 2.64, O 2.66, O 2.98, Hf 2.99, O 3.00, Hf 3.08, O 3.12, O 3.30, O 3.46", "next_site_eV": 3.33, "neighbours_there_Å": "O 2.53, O 2.62, O 2.65, O 2.71, O 2.76, O 2.82, Hf 2.88, O 2.90, O 3.00, Hf 3.02, O 3.24, O 3.33", "guest_moves_Å": 2.5, "film's_largest_move_Å": 2.2, "lesser_sites_passed": 1}, {"top_eV": 3.72, "neighbours_at_the_top_Å": "O 2.53, O 2.61, O 2.71, O 2.72, O 2.73, O 2.75, Hf 2.83, O 3.08, O 3.17, O 3.21", "next_site_eV": 1.42, "neighbours_there_Å": "O 2.82, O 2.84, O 2.90, O 3.02, O 3.04, O 3.18, O 3.23, O 3.25, Hf 3.25, O 3.42, O 3.46, O 3.57", "guest_moves_Å": 2.8, "film's_largest_move_Å": 2.5, "lesser_sites_passed": 4}], "film's_bonds_changed_at_the_end": {"broken": {"Hf–O": 16}, "made": {"Hf–O": 20}}, "lasting_change_in_the_film_eV": 3.74}}, "cell 2": {"search": "6 paths that a learned potential proposed, 144 pulls and 8 bands met 133 sites and 47 converged saddles, in 13,670 force calls, of which the last 5,852 gained little or nothing.", "barrier_eV": {"r²SCAN": 6.75, "r²SCAN+rVV10": 6.77, "PBEsol": 6.0, "HSE06": 6.68, "DD-PBE0": 6.72}, "r²SCAN": {"lowest_site": {"film's_bonds_changed": {"broken": {"Hf–O": 31}, "made": {"Hf–O": 33}}, "neighbours_Å": "O 2.61, O 2.65, O 2.83, O 2.88, O 2.89, O 2.95, O 3.15, O 3.23, O 3.25, O 3.27, O 3.38", "guest's_Bader_charge_e": 0.8, "cell's_moment_μB": 0, "film's_strain_energy_eV": 1.41, "atoms_within_3.6_Å_of_the_guest_xyz": "O 1.31 -0.29 2.23; O 1.16 -1.69 -1.67; O -2.60 0.83 0.75; O -0.22 2.85 -0.32; O -1.41 -1.43 2.08; O 0.94 1.30 -2.48; O -1.85 1.36 -2.16; O -1.87 -1.14 -2.38; Hf -3.04 0.14 -1.12; O 2.24 2.11 1.02; O -0.72 1.77 2.65; Hf 2.08 2.40 -1.06; Hf -1.68 2.69 1.11; O 3.09 0.46 -1.28; O 1.97 -2.51 1.10; Hf 0.43 -2.31 2.46"}, "highest_top": {"distance_from_the_lowest_site_Å": 6.2, "film's_bonds_changed_since_then": {"broken": {"Hf–O": 27}, "made": {"Hf–O": 30}}, "neighbours_Å": "O 2.52, O 2.53, O 2.61, O 2.63, O 2.69, O 2.74, O 2.88, O 2.89, Hf 2.91, O 3.11", "guest's_Bader_charge_e": 0.74, "cell's_moment_μB": 0, "film's_strain_energy_eV": 5.49, "atoms_within_3.6_Å_of_the_guest_xyz": "O -1.11 -0.38 -2.23; O 1.99 1.49 0.48; O 0.76 -1.87 1.65; O -2.10 -1.23 1.00; O -0.87 2.47 0.64; O 1.55 -1.35 -1.81; O 1.51 1.56 -1.88; O -2.69 1.01 -0.31; Hf -2.13 0.94 1.74; Hf 2.88 0.22 -1.00; O 2.74 -1.43 0.36; Hf 0.87 3.02 -0.16; Hf -2.72 -1.11 -1.14; Hf 1.33 -2.93 -0.19; Hf 2.46 -1.07 2.28"}, "hops": [{"top_eV": 4.37, "neighbours_at_the_top_Å": "O 2.45, O 2.54, O 2.69, O 2.73, O 2.82, O 2.84, Hf 2.97, Hf 3.01, Hf 3.11, O 3.24, O 3.30", "next_site_eV": 3.28, "neighbours_there_Å": "O 2.64, O 2.78, O 2.80, O 2.80, O 2.86, Hf 2.87, Hf 2.96, O 2.98, O 3.02, Hf 3.03, O 3.08, O 3.09, O 3.10, O 3.17, Hf 3.19, O 3.24", "guest_moves_Å": 4.0, "film's_largest_move_Å": 3.5, "lesser_sites_passed": 6}, {"top_eV": 5.2, "top_is": "the highest point of a pull or a band, as no saddle converged", "neighbours_at_the_top_Å": "O 2.42, O 2.53, O 2.57, Hf 2.71, O 2.77, Hf 2.86, O 3.10, O 3.16, O 3.17, O 3.24, O 3.45", "next_site_eV": 3.23, "neighbours_there_Å": "O 2.70, O 2.72, O 2.82, O 2.83, Hf 2.83, O 2.90, Hf 2.92, O 3.00, O 3.03, Hf 3.03, O 3.10, O 3.10, O 3.12, O 3.16, O 3.17, O 3.36", "guest_moves_Å": 0.2, "film's_largest_move_Å": 0.8}, {"top_eV": 4.85, "neighbours_at_the_top_Å": "O 2.46, O 2.56, O 2.75, O 2.79, O 2.88, O 2.91, O 2.91, O 2.93, Hf 3.04, O 3.10, Hf 3.17, O 3.39", "next_site_eV": 3.74, "neighbours_there_Å": "O 2.66, O 2.67, O 2.76, O 2.84, O 2.90, O 2.95, Hf 2.99, O 3.01, O 3.06, Hf 3.12, O 3.22, O 3.37", "guest_moves_Å": 1.2, "film's_largest_move_Å": 3.1, "lesser_sites_passed": 3}, {"top_eV": 6.75, "neighbours_at_the_top_Å": "O 2.52, O 2.53, O 2.61, O 2.63, O 2.69, O 2.74, O 2.88, O 2.89, Hf 2.91, O 3.11", "next_site_eV": 1.0, "neighbours_there_Å": "O 2.72, O 2.91, O 2.91, O 2.94, O 2.97, O 2.98, Hf 3.07, O 3.08, Hf 3.17, O 3.20, O 3.21, O 3.30, O 3.31", "guest_moves_Å": 3.3, "film's_largest_move_Å": 3.8, "lesser_sites_passed": 2}, {"top_eV": 5.04, "top_is": "the highest point of a pull or a band, as no saddle converged", "neighbours_at_the_top_Å": "O 2.51, O 2.59, O 2.62, O 2.68, O 2.69, O 2.73, Hf 2.80, O 2.91, Hf 2.98, Hf 3.02, O 3.07, O 3.51", "next_site_eV": 0.95, "neighbours_there_Å": "O 2.70, O 2.82, O 2.84, O 2.89, O 2.94, O 3.06, O 3.09, Hf 3.10, Hf 3.11, O 3.18, O 3.23, O 3.35, O 3.44", "guest_moves_Å": 0.2, "film's_largest_move_Å": 2.3}, {"top_eV": 5.3, "top_is": "the highest point of a pull or a band, as no saddle converged", "neighbours_at_the_top_Å": "O 2.40, O 2.60, O 2.72, O 2.82, Hf 2.91, Hf 2.93, O 2.99, Hf 3.01, O 3.15, O 3.20, O 3.21, O 3.64", "next_site_eV": 2.12, "neighbours_there_Å": "O 2.63, O 2.91, Hf 2.94, O 2.95, O 2.98, O 3.04, O 3.14, O 3.24, O 3.36, O 3.60", "guest_moves_Å": 3.6, "film's_largest_move_Å": 2.1}], "film's_bonds_changed_at_the_end": {"broken": {"Hf–O": 41}, "made": {"Hf–O": 44}}, "lasting_change_in_the_film_eV": 2.03}}, "cell 3": {"search": "3 paths that a learned potential proposed, 213 pulls and 4 bands met 77 sites and 23 converged saddles, in 10,939 force calls, of which the last 4,665 gained little or nothing.", "barrier_eV": {"r²SCAN+rVV10": 6.75, "PBEsol": 6.11, "HSE06": 6.81, "DD-PBE0": 6.83}, "r²SCAN": {"lowest_site": {"film's_bonds_changed": "none", "neighbours_Å": "O 2.57, O 2.66, O 2.77, O 2.92, O 2.95, O 2.98, O 3.01, O 3.03", "guest's_Bader_charge_e": 0.82, "cell's_moment_μB": 0, "film's_strain_energy_eV": 0.75, "atoms_within_3.6_Å_of_the_guest_xyz": "O 0.57 -2.39 0.73; O 0.40 1.00 -2.43; O -2.05 -1.24 1.39; O -2.26 -0.65 -1.73; O 1.03 0.97 2.59; O 2.35 1.78 -0.47; O -1.57 1.33 2.20; O 0.34 2.97 0.51; Hf 0.75 2.69 -1.55; Hf 2.13 2.22 1.51; Hf -0.29 -2.21 2.65; O 2.39 -2.34 -1.28; O -1.35 2.73 -1.90"}, "highest_top": {"distance_from_the_lowest_site_Å": 3.3, "film's_bonds_changed_since_then": {"broken": {"Hf–O": 8}, "made": {"Hf–O": 9}}, "neighbours_Å": "O 2.54, O 2.56, Hf 2.73, O 2.74, Hf 2.75, O 2.81, O 2.86, O 2.95, O 2.96", "guest's_Bader_charge_e": 0.79, "cell's_moment_μB": 0, "lowest_empty_level": {"over_the_film's_valence_edge_eV": 4.0, "share_on_the_guest": 0.13}, "film's_strain_energy_eV": 4.99, "atoms_within_3.6_Å_of_the_guest_xyz": "O -0.30 -2.41 0.76; O -1.52 1.04 -1.78; Hf -2.66 0.61 0.01; O 1.96 1.91 -0.05; Hf 2.73 -0.01 -0.34; O 2.19 -0.38 1.72; O -1.76 0.33 2.23; O 1.89 0.41 -2.23; O -2.62 -1.29 0.49; O 2.46 -1.99 -0.22; O -2.06 2.55 0.46; Hf -1.60 -1.81 2.39; Hf 1.57 -2.52 1.67; Hf -0.39 0.50 -3.45"}, "hops": [{"neighbours_at_the_top_Å": "O 2.54, O 2.56, Hf 2.73, O 2.74, Hf 2.75, O 2.81, O 2.86, O 2.95, O 2.96", "next_site_eV": 5.45, "neighbours_there_Å": "O 2.58, O 2.70, O 2.72, O 2.74, O 2.88, O 2.95, O 2.98, Hf 3.08, O 3.30, O 3.32", "guest_moves_Å": 5.2, "film's_largest_move_Å": 1.5, "lesser_sites_passed": 3}, {"top_eV": 6.3, "neighbours_at_the_top_Å": "O 2.48, O 2.56, O 2.61, O 2.62, O 2.65, O 2.83, O 2.92, Hf 2.95, Hf 2.97, O 3.00", "next_site_eV": 3.47, "neighbours_there_Å": "O 2.65, O 2.69, O 2.74, O 2.85, O 2.87, O 2.90, O 2.96, O 3.08, O 3.21, O 3.32", "guest_moves_Å": 1.5, "film's_largest_move_Å": 1.6, "lesser_sites_passed": 2}, {"neighbours_at_the_top_Å": "O 2.51, O 2.60, O 2.67, O 2.69, O 2.71, Hf 2.90, Hf 3.06, O 3.25, O 3.27, O 3.28, O 3.30", "next_site_eV": 3.7, "neighbours_there_Å": "O 2.58, O 2.59, O 2.61, O 2.73, O 2.81, O 2.87, O 2.92, O 2.97, Hf 3.19", "guest_moves_Å": 5.6, "film's_largest_move_Å": 1.2}], "film's_bonds_changed_at_the_end": {"broken": {"Hf–O": 5}, "made": {"Hf–O": 4}}, "lasting_change_in_the_film_eV": 0.55}}, "cell 4": {"search": "4 paths that a learned potential proposed, 212 pulls and 7 bands met 132 sites and 33 converged saddles, in 15,836 force calls, of which the last 4,937 gained little or nothing.", "barrier_eV": {"r²SCAN": 7.12, "r²SCAN+rVV10": 7.13, "PBEsol": 6.17, "HSE06": 6.98, "DD-PBE0": 7.02}, "r²SCAN": {"lowest_site": {"film's_bonds_changed": {"broken": {"Hf–O": 23}, "made": {"Hf–O": 24}}, "neighbours_Å": "O 2.69, O 2.83, O 2.87, O 2.91, O 2.95, O 2.97, O 3.24, O 3.31, O 3.37, O 3.42, O 3.57", "guest's_Bader_charge_e": 0.82, "cell's_moment_μB": 0, "film's_strain_energy_eV": 0.44, "atoms_within_3.6_Å_of_the_guest_xyz": "O 1.30 -0.88 -2.18; O 0.60 2.69 0.63; O -1.07 -2.11 1.62; O -2.88 0.46 -0.07; O 0.84 0.47 2.79; O 1.24 -2.70 0.04; O 0.14 1.92 -2.61; Hf 1.51 2.68 -1.23; O -2.09 -0.01 2.57; Hf -2.90 -1.26 1.10; O -1.53 -0.52 -2.96; O 3.26 -1.02 -0.06; O 3.11 1.38 -1.08"}, "highest_top": {"distance_from_the_lowest_site_Å": 8.8, "film's_bonds_changed_since_then": {"broken": {"Hf–O": 30}, "made": {"Hf–O": 33}}, "neighbours_Å": "O 2.57, O 2.65, O 2.65, O 2.65, O 2.70, Hf 2.75, Hf 2.84, O 2.93, Hf 2.96, O 2.96, O 2.97", "guest's_Bader_charge_e": 0.74, "cell's_moment_μB": 0, "highest_filled_level": {"over_the_film's_valence_edge_eV": -0.03, "share_on_the_guest": 0.01}, "film's_strain_energy_eV": 3.5, "atoms_within_3.6_Å_of_the_guest_xyz": "O -1.02 1.91 1.38; O -1.06 1.75 -1.68; O 2.21 -0.09 -1.46; O -0.95 -2.14 -1.25; O -0.13 -1.85 1.96; Hf -0.29 0.29 2.72; Hf 1.07 -2.03 -1.67; O 1.33 1.41 2.20; Hf 0.95 1.35 -2.45; O -0.09 -0.41 -2.93; O 1.72 2.33 -0.65; Hf -1.32 -2.82 0.60; O 2.24 -2.38 0.09; O -2.29 -0.44 2.50; Hf -2.43 2.46 -0.18; Hf 0.58 3.28 1.08"}, "hops": [{"top_eV": 5.91, "top_is": "the highest point of a pull or a band, as no saddle converged", "neighbours_at_the_top_Å": "O 2.48, O 2.58, O 2.73, O 2.73, O 2.80, O 2.80, Hf 2.88, O 2.99, O 3.15", "next_site_eV": 0.28, "neighbours_there_Å": "O 2.67, O 2.69, O 2.77, O 3.01, O 3.02, O 3.13, Hf 3.19, O 3.34, O 3.41, O 3.49, O 3.52", "guest_moves_Å": 0.1, "film's_largest_move_Å": 1.0}, {"top_eV": 6.34, "top_is": "the highest point of a pull or a band, as no saddle converged", "neighbours_at_the_top_Å": "O 2.51, O 2.60, O 2.64, O 2.83, O 2.86, Hf 2.87, Hf 2.96, O 3.01, Hf 3.12, O 3.34", "next_site_eV": 1.99, "neighbours_there_Å": "O 2.63, O 2.69, O 2.75, O 2.85, O 2.87, O 2.90, O 3.04, O 3.10, Hf 3.18, O 3.29, O 3.40, O 3.43", "guest_moves_Å": 1.0, "film's_largest_move_Å": 1.9, "lesser_sites_passed": 1}, {"top_eV": 2.48, "neighbours_at_the_top_Å": "O 2.66, O 2.69, O 2.76, O 2.82, O 2.85, O 2.96, O 3.01, Hf 3.15, Hf 3.17, O 3.17, O 3.35, O 3.38, O 3.52", "next_site_eV": 2.28, "neighbours_there_Å": "O 2.63, O 2.71, O 2.74, O 2.80, O 2.94, O 2.97, O 3.03, O 3.05, Hf 3.09, O 3.22, O 3.53", "guest_moves_Å": 0.2, "film's_largest_move_Å": 1.4, "lesser_sites_passed": 1}, {"top_eV": 3.98, "neighbours_at_the_top_Å": "O 2.60, O 2.67, O 2.67, O 2.73, O 2.86, O 3.07, O 3.10, O 3.26, O 3.35, O 3.53", "next_site_eV": 1.23, "neighbours_there_Å": "O 2.63, O 2.80, O 2.87, O 2.89, O 2.92, O 3.04, Hf 3.12, O 3.12, O 3.21, O 3.23, O 3.61", "guest_moves_Å": 3.3, "film's_largest_move_Å": 2.9, "lesser_sites_passed": 3}, {"top_eV": 5.83, "neighbours_at_the_top_Å": "O 2.49, O 2.53, O 2.54, O 2.58, O 2.81, O 3.03, O 3.04, O 3.49", "next_site_eV": 5.63, "neighbours_there_Å": "O 2.50, O 2.62, O 2.64, O 2.70, O 2.74, O 2.89, Hf 2.98, O 2.99, Hf 3.01, O 3.10, O 3.21", "guest_moves_Å": 4.0, "film's_largest_move_Å": 2.3}, {"top_eV": 7.12, "neighbours_at_the_top_Å": "O 2.57, O 2.65, O 2.65, O 2.65, O 2.70, Hf 2.75, Hf 2.84, O 2.93, Hf 2.96, O 2.96, O 2.97", "next_site_eV": 4.38, "neighbours_there_Å": "O 2.62, O 2.63, O 2.65, O 2.78, O 2.81, Hf 2.84, O 2.88, O 2.91, O 2.96, Hf 2.99, O 3.18, O 3.27, O 3.47", "guest_moves_Å": 4.5, "film's_largest_move_Å": 1.6}], "film's_bonds_changed_at_the_end": {"broken": {"Hf–O": 31}, "made": {"Hf–O": 32}}, "lasting_change_in_the_film_eV": 0.61}}}, "doubts": ["Some of these results are doubtful; see the notes after them."], "notes_on_the_results": {"doubts": ["In cell 1 the guest leaves the film damaged, so a lower way probably exists, which may be a collective one.", "In cell 2 the guest leaves the film damaged, so a lower way probably exists, which may be a collective one."]}, "run_times": ["further relaxations at one charge, in r²SCAN at the searches' cutoff, in our DFT code, 4 runs (109 atoms): 52 to 94 s each on one H100.", "a stretch of the search for hops, in r²SCAN at the searches' cutoff, in our DFT code, 8 runs (109 atoms): 359 to 1,385 s each on one H100.", "searches for saddles and their ends with a learned potential, and not DFT, 8 runs (109 atoms): 604 to 1,332 s each on one shared H100.", "saddles from proposed paths, in r²SCAN at the searches' cutoff, in our DFT code, 4 runs (109 atoms): 135 to 282 s each on one H100.", "single points in r²SCAN, with the search for lower states, in our DFT code, 15 runs (108 to 109 atoms): 109 to 820 s each on 8 vCPUs (AMD EPYC 9755).", "single points in r²SCAN, then r²SCAN+rVV10, then PBEsol, with the search for lower states, in our DFT code, 9 runs (109 atoms): 189 to 323 s each on 8 vCPUs (AMD EPYC 9755).", "single points in HSE06, then DD-PBE0, with the search for lower states, in our DFT code, 9 runs (109 atoms): 17 to 28 s each on one H100.", "relaxations of the film with the guest taken out, in r²SCAN at the searches' cutoff, in our DFT code, 4 runs (108 atoms): 291 to 875 s each on 4 vCPUs (AMD EPYC 9755)."]}